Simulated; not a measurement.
{"formula": "MgBeO2", "space_group": "Pna2_1", "property": "point defect", "of": {"defect": "Tb on Mg's site"}, "method": {"name": "r²SCAN supercell at one k-point, searched from several starting structures in PBEsol, corrected for its size, and set against HSE06's band edges, with the 4f electrons of Tb held in the core, as many as Tb³⁺ has", "program": "VASP 6.6.1, with our DFT code for the band edges and the permittivity, and pydefect 0.10.1 for the correction", "known_error": "This sort of defect wasn't checked systematically, but donors' levels deeper than 0.1 eV were 0.4 eV from measured ones on average, and anion vacancies' 0.6 eV; any level at which the 4f shell of Tb gains or loses an electron is missing, and so is any charge that needs one; formation energies were 0.5 eV off for Schottky and Frenkel pairs, nearly all in halides, and a like calculation of neutral oxygen vacancies was 0.8 eV off."}, "notes": ["Charges from +1 to −1 were calculated, in a supercell of 128 atoms whose images lie 11.1 Å apart. There, at one mean-value k-point, away from Γ, VASP relaxed eleven defect structures with PBEsol, and then, with r²SCAN, the best at each charge that the defect held. A relaxation stops, often at its first step in the second functional, once it is predicted to gain under 4 meV more in the first or 8 meV in the second, and that gain is counted. One that runs out of steps may have up to 50 meV left. The size correction (after Kumagai and Oba) uses a static permittivity of 6.5 to 7.8 by axis.", "The remaining notes are on the crystal's structure and ground state.", "The gap in r²SCAN is typically 20 to 30% too narrow, by our tests."], "caution": "Some of these results are doubtful; see the notes after them.", "values": {"host_band_gap_eV": 6.55, "stable_charges": [1, 0], "further_charges_may_be_stable": true, "transition_levels": [{"charges": "+1/0", "above_valence_band_eV": 5.92, "below_conduction_band_eV": 0.63, "kind": "electron localised at the defect"}], "formation_energy_with_fermi_level_at_valence_band_top_eV": {"+1": -3.26, "0": 2.66}, "formation_energy_with_fermi_level_in_mid_gap_eV": 0.01, "growth_for_these_energies": {"favours_the_defect": "most", "chemical_potentials_from_elements_at_0_K_eV": {"Tb": -0.96, "Mg": -0.13}, "in_equilibrium_with": ["the phases into which the crystal would decompose, in its place", "solid BeO from the Materials Project", "solid MgO from the Materials Project", "solid TbBe₁₃ from the Materials Project", "solid Tb₂O₃ from the Materials Project"]}, "unpaired_electrons_outside_4f_shells": {"+1": 0, "0": 1}, "capture_of_a_carrier": {"charge_before": 0, "captures": "hole", "zero_phonon_line_eV": 5.92, "relaxation_energy_eV": 1.44, "mean_phonon_energy_meV": 74, "huang_rhys_factor": 19.6, "classical_barrier_to_nonradiative_capture_eV": 3.48, "emission_peak_if_radiative_eV": 4.48, "emission_width_at_300_K_eV": 0.81}}, "structure": {"cell": {"a": 5.135, "b": 6.017, "c": 4.679}, "sites": [["Mg", "4a", 0.099, 0.1213, 0], ["Be", "4a", 0.0703, 0.6247, 0.0152], ["O", "4a", 0.0468, 0.5982, 0.3634], ["O", "4a", 0.1083, 0.1504, 0.4261]], "relaxed_in": "r²SCAN", "starting_structure": "a calculated one from the Alexandria database"}, "ground_state": {"method": "r²SCAN", "program": "our DFT code", "energy_above_hull_meV_per_atom": 103, "magnetic_order": "none"}, "notes_on_the_results": {"notes": ["Aligned by the mean electrostatic potential, HSE06's valence-band top lies 0.84 eV below r²SCAN's, and its conduction-band bottom 0.15 eV above r²SCAN's, whose gap is 5.56 eV with the supercell's settings. Unless it is said below, a deep level stays put while those edges move, so its depth changes by that edge's shift.", "At the level (+1/0) the electron is localised on a single Tb (one with 7 O neighbours). Its energy is taken from the orbital that it fills, in the distorted cell with that orbital empty, since r²SCAN would spread it out, and moves with the conduction-band bottom from r²SCAN to HSE06. It isn't known whether the defect can turn negative, since no starting structure put a second electron into the first one's distortion.", "At a charge of +1, it has 5 O at 2.12 to 2.57 Å, where Mg had 5 O at 1.93 to 2.69 Å. At a charge of 0 the defect has the localised electron. 63% of its orbital is on one Tb. The Tb's 7 bonds to O, of 2.12 to 3.09 Å, change by between −0.02 and +0.15 Å.", "The competing phases have Tb only as trivalent, so a real phase with another valence could raise the defect's least cost. These energies put the crystal 103 meV per atom above its competing phases of other formulas, so it is taken as level with them, which narrows the chemical potentials' range or fixes them.", "At a charge of 0 the defect can capture a hole from the valence-band top, which frees 5.92 eV. The atoms then move, by 2.9 amu^½ Å in mass-weighted distance, and give 1.44 eV to phonons, so the emission peaks at 4.48 eV. Of that relaxation, 0.41 eV is the correction for the cell's size, mostly for the ions' polarisation beyond it. The motion and its forces are only those within the cell. By the forces that set off that motion, the phonons' mean energy is 74 meV, and so the Huang–Rhys factor is 20. That makes the band 0.77 eV wide at half its height in the cold, and 0.81 eV at 300 K. The two states' parabolas cross 3.5 eV up, which is the classical barrier to capture without light. Any error in HSE06's gap passes into these energies. Stiff modes rule the phonons' mean energy, so the Huang–Rhys factor is a lower bound. This isn't the light of a transition within Tb's own d or f shells, which wasn't calculated. The hole is taken from its band's edge, though by this method it first traps itself in this crystal, by 0.82 eV, which would lower the zero-phonon line by as much. In our tests in GaN, this method's emission peaks were 0.15 to 0.9 eV too low.", "The 4f electrons of Tb are held in the core, so any band edge, level or trapping that they would bring is left out. At a charge of −1 the extra electrons spread widely from each of the search's usual starting structures that settled in PBEsol, whose conduction band lies too low. So four distorted starting structures were relaxed again at a k-point where that band lies 0.79 eV higher. The lowest structure that kept those electrons localised was relaxed in r²SCAN at the usual k-point, and kept them there too.", "With the Fermi level at the valence-band top, the formation energy is 10.51 eV at a charge of −1. By these runs that charge is never stable, and in a larger cell the defect may not keep it.", "O₂ is taken as no richer than at 1000 K and 1 bar, and all else is at 0 K. With the Fermi level less than 3.26 eV above the valence-band top its energy is below zero, so it would form until it had pushed the Fermi level back. No growth is in equilibrium with so unstable a crystal. Its own atoms' chemical potentials are on average 0.10 eV higher than those that are used, and one element's may be many times that, which would shift the formation energies, but not the levels.", "Only the nearest neighbours are listed, so longer bonds may be left out. HSE06 often makes so wide a gap too narrow, by a few tenths of an eV or, in the widest, by over 2 eV, so levels may lie further from one edge or both than is given, and one just inside the true gap may be missed. The edges' error also passes into the formation energies of charged states, and of those with a shallow or localised carrier."]}, "run_times": {"this_property": ["Our DFT code, r²SCAN single point (16 atoms, 72 k-points): 13 s on 4 vCPUs (Intel Xeon).", "Our DFT code, HSE06 single point with band energies (16 atoms, 36 k-points, bands at 1 k-point): 20 s on 16 vCPUs (Intel Xeon).", "Our DFT code, r²SCAN single point with band energies (16 atoms, 180 k-points, bands at 4 k-points): 17 s on 4 vCPUs (Intel Xeon).", "Our DFT code, r²SCAN DFPT Γ-point phonons, permittivity and Born charges with their ground state (16 atoms, 72 k-points, further k-points of its own for the field's response): 23 s on 16 vCPUs (AMD EPYC).", "pydefect, finite-size charge corrections, 14 runs: 2 to 3 s each on 4 vCPUs, summing to 31 s.", "Its runs, timed or not, include those on the perfect crystal, and any on an element, but not those behind its hull of competing phases."]}}